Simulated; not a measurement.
{"formula": "BaAl2O4", "space_group": "P6_3", "property": "core-level binding energy in X-ray photoemission", "of": {"line": "Ba 3d5/2"}, "method": {"name": "HSE06 without the valence electrons' spin–orbit coupling, with a core electron taken out of one atom in a supercell of 56 atoms, and the valence electrons relaxed (ΔSCF)", "program": "dft", "known_error": "In our tests without moments, this calculation in HSE06 put 15 measured lines of elements past Ti too low by 0.4 to 2.8 eV, and in our runs it put the 3d lines of Ba and Cs about 5 eV below estimates that add r²SCAN's shift to the metal's measured line, so only differences between one element's crystals should be set against measurements."}, "notes": ["The hole leaves the supercell charged. The DFT code adds 0.76 eV for its periodic images, with the electrons' permittivity of 2.9 that it gives in r²SCAN.", "Counted from the valence band's top, an energy tells as much of that top as of the atom's charge, and a spectrum that is counted from the Fermi level would lie higher.", "The sites of Ba are numbered as the structure lists them, and a value without a site is the mean over its atoms.", "The energies are the calculation's own, with no measured line to set their scale. In the supercell, the DFT code's search for a lower state of the electrons was off. Satellites, vibrations and surfaces are left out.", "The remaining notes are on the crystal's structure and ground state.", "The gap in r²SCAN is typically 20 to 30% too narrow, by our tests."], "values": {"binding_energy_from_the_valence_band_top_eV": 773.47, "binding_energy_from_the_valence_band_top_by_site_eV": {"Ba1": 773.34, "Ba2": 773.51}, "counted_from": "the valence band's top"}, "structure": {"cell": {"a": 10.458, "c": 8.789}, "sites": [["Ba", "2a", 0, 0, 0], ["Ba", "6c", 0.0077, 0.5009, 0.0121], ["Al", "2b", "1/3", "2/3", 0.2018], ["Al", "2b", "1/3", "2/3", 0.8009], ["Al", "6c", 0.1539, 0.3281, 0.7048], ["Al", "6c", 0.1552, 0.3311, 0.3181], ["O", "2b", "1/3", "2/3", 1.0013], ["O", "6c", -0.0031, 0.8197, 0.7342], ["O", "6c", -0.0004, 0.3136, 0.8006], ["O", "6c", 0.1112, 0.3212, 0.5114], ["O", "6c", 0.1818, 0.6846, 0.7439], ["O", "6c", 0.1792, 0.5009, 0.2565]], "relaxed_in": "r²SCAN", "starting_structure": "a measured one from the Crystallography Open Database"}, "ground_state": {"method": "r²SCAN", "program": "dft", "energy_above_hull_meV_per_atom": 0, "magnetic_order": "none"}, "notes_on_the_results": {"notes": ["The same calculation in plain r²SCAN gives a mean of 777.12 eV. Part of that difference is the core's own, and alike in all of the element's crystals."]}, "run_times": {"this_property": ["HSE06 single point (56 atoms, 2×2×2 k-mesh): 21 s on 16 vCPUs (AMD EPYC).", "r²SCAN DFPT permittivity and Born charges with their ground state (56 atoms, 3×3×3 k-mesh, 3×3×3 k-mesh for the density and further k-points of its own for the field's response): 39 s on 16 vCPUs (AMD EPYC).", "pydefect, image-charge correction: 2 s on 4 vCPUs (AMD EPYC).", "HSE06 ΔSCF core-level binding energy from a ground state and a spin-polarised core-hole run (56 atoms, 2×2×2 k-mesh): 9.8 min on 16 vCPUs (AMD EPYC).", "HSE06 ΔSCF core-level binding energy from a ground state and a spin-polarised core-hole run (56 atoms, 2×2×2 k-mesh): 25 min on 32 vCPUs (AMD EPYC).", "r²SCAN single point (56 atoms, 2×2×2 k-mesh): 11 s on 4 vCPUs (AMD EPYC).", "r²SCAN ΔSCF core-level binding energy from a ground state and a spin-polarised core-hole run, 2 runs (56 atoms, 2×2×2 k-mesh): 29 to 31 s each on 16 vCPUs (AMD EPYC).", "Together these used 17 vCPU-hours."]}}